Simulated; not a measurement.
{"formula": "Na2MoO4", "space_group": "Fd-3m", "property": "relaxed structure and ground state", "method": {"name": "rVV10", "program": "VASP 6.6.1", "in_general": "The crystal is relaxed with density functional theory in VASP, a plane-wave PAW code, using rVV10, a nonlocal van der Waals functional, with spin. DFT starts from a learned potential's guess (PET-MAD or PET-OMat) where that lies near the starting structure, and from the starting structure too where the guess goes far. A few collinear magnetic orders are tried wherever a moment survives, and the relaxation keeps the starting symmetry unless such an order lowers it. All this is at 0 K, for perfectly ordered crystals, without zero-point energy, spin–orbit coupling or a Hubbard U. VASP gives the energies, forces and stresses, and our own optimiser moves the atoms and the cell, with the stress corrected for the finite cutoff."}, "structure": {"origin_choice": 2, "cell": {"a": 9.12}, "sites": [["Na", "16c", 0, 0, 0], ["Mo", "8b", 0.375, 0.375, 0.375], ["O", "32e", 0.2613, 0.2613, 0.2613]], "relaxed_in": "rVV10", "starting_structure": "a measured one from the Crystallography Open Database", "before_relaxation": {"space_group": "Fd-3m", "origin_choice": 2, "cell": {"a": 9.109}, "sites": [["Na", "16c", 0, 0, 0], ["Mo", "8b", 0.375, 0.375, 0.375], ["O", "32e", 0.2627, 0.2627, 0.2627]]}}, "values": {"volume_Å3_per_atom": 13.54, "density_g_per_cm3": 3.61, "formation_energy_eV_per_atom": -2.244, "band_gap_eV": 4.23, "least_direct_gap_eV": 4.25, "magnetic_order": "none"}, "measured": ["Measured at 298 K: a = 9.109 Å (Fortes, Acta Crystallographica E, 2015; COD 2240655). The relaxed volume is 0.4% larger. In the measured cell, the relaxed fractional coordinates put every atom within 0.03 Å of its measured place."], "notes_on_the_results": {"notes": ["Relaxed Na₂MoO₄: space group Fd-3m, 14 atoms in the primitive cell, 13.54 Å³ per atom, 3.61 g/cm³", "Neighbours: Na has 6 O at 2.39 Å [NaO₆ octahedron, angles 85 to 95°]. Mo has 4 O at 1.80 Å [MoO₄ tetrahedron]. O has 1 Mo at 1.80 Å and 3 Na at 2.39 Å. The shortest Na–Na distance is 3.22 Å, Na–Mo 3.78 Å and Mo–Mo 3.95 Å.", "Formation energy: −2.244 eV per atom, from bcc Na (space group Im-3m), bcc Mo (space group Im-3m) and O₂ molecules.", "Magnetism: no moments survive from a start with parallel spins.", "Band gap (rVV10): 4.23 eV, indirect, from Γ to a point near k = (0.51, 0, 0). The least direct gap is 4.25 eV, at Γ. Here k is in the reciprocal axes of the conventional cell."]}, "run_times": {"this_calculation": ["VASP, rVV10 single point, 2 runs (14 atoms): 37 s (3×3×3 k-mesh, spin-polarised, light settings) and 55 s (5×5×5 k-mesh) on 16 vCPUs.", "The learned potential PET-OMat, finite-difference Hessian to precondition DFT's relaxation (14 atoms): 15 s on 4 vCPUs (AMD EPYC).", "VASP, rVV10 relaxation (14 atoms, 3×3×3 k-mesh, 3 steps): 95 s on 16 vCPUs (AMD EPYC).", "VASP, rVV10 single point with band energies (14 atoms, 4×4×4 k-mesh, bands at 41 k-points): 77 s on 16 vCPUs (Intel Xeon).", "Together these used 71 vCPU-minutes."]}}